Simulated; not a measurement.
{"formula": "CdGeAs2", "space_group": "I-42d", "property": "relaxed structure and ground state", "method": {"name": "r²SCAN+D3", "program": "dft", "in_general": "The crystal is relaxed with density functional theory in a plane-wave PAW code, using r²SCAN+D3, with spin. That is r²SCAN, a meta-GGA functional, with the D3(BJ) correction for dispersion forces. DFT starts from a learned potential's guess (PET-MAD or PET-OMat) where that lies near the starting structure, and from the starting structure too where the guess goes far. A few collinear magnetic orders are tried wherever a moment survives, and the relaxation keeps the starting symmetry unless such an order lowers it. All this is at 0 K, for perfectly ordered crystals, without zero-point energy, spin–orbit coupling or a Hubbard U. D3 adds an attraction between pairs of atoms, whose strength goes by their elements and their numbers of neighbours. It is used with Becke–Johnson damping and without its three-body term. D4 has one, but its pair terms differ too, since they depend on charges and have other fitted numbers. In the binding between layers, chains or molecules, that difference outweighed the triples in about half of 38 crystals that we compared. For some elements the pairs' strength can change abruptly with the number of neighbours, which put steps of up to 75 meV per atom in the energies of their measured crystals as we scaled the cells. Such steps turned up with Cr, Mn, Fe, Co, Ni, Ge, Mo, Tc, Ru, Pd, In, Sn, W, Re, Tl and Pb, though seldom with some of them."}, "notes": ["The dispersion term of r²SCAN+D3 can change abruptly with an atom's number of neighbours. As we scaled measured crystals' cells, this put steps of up to 5 meV per atom in the energies of some with Ge. We didn't check this crystal or its elements' references for such a step. One could make its cell and energy wrong."], "structure": {"cell": {"a": 5.951, "c": 11.228}, "sites": [["Cd", "4a", 0, 0, 0], ["Ge", "4b", 0, 0, 0.5], ["As", "8d", 0.2785, 0.25, 0.125]], "relaxed_in": "r²SCAN+D3", "starting_structure": "a calculated one from the Materials Project", "before_relaxation": {"space_group": "I-42d", "cell": {"a": 5.978, "c": 11.329}, "sites": [["Cd", "4a", 0, 0, 0], ["Ge", "4b", 0, 0, 0.5], ["As", "8d", 0.2788, 0.25, 0.125]]}}, "values": {"volume_Å3_per_atom": 24.85, "density_g_per_cm3": 5.59, "formation_energy_eV_per_atom": -0.137, "band_gap_eV": 0.19, "least_direct_gap_eV": 0.19, "magnetic_order": "none"}, "notes_on_the_results": {"notes": ["Relaxed CdGeAs₂: space group I-42d, 8 atoms in the primitive cell, 24.85 Å³ per atom, 5.59 g/cm³", "Neighbours: Cd has 4 As at 2.63 Å [CdAs₄ tetrahedron, angles 107 to 116°]. Ge has 4 As at 2.43 Å [GeAs₄ tetrahedron]. As has 2 Ge at 2.43 Å and 2 Cd at 2.63 Å.", "Formation energy: −0.137 eV per atom, from hcp Cd (space group P6_3/mmc), Ge (space group Fd-3m) and grey As (space group R-3m).", "Magnetism: no moments survive from a start with parallel spins.", "Band gap (r²SCAN+D3): 0.19 eV, direct, at Γ."]}, "run_times": {"this_calculation": ["r²SCAN+D3 single point, 5 runs (8 atoms): from 4 s (75 k-points, light settings) to 27 s (75 k-points, spin-polarised) on 4 vCPUs, summing to 70 s.", "r²SCAN+D3 relaxation (8 atoms, 200 k-points, 5 steps): 59 s on 4 vCPUs (AMD EPYC).", "r²SCAN+D3 single point with band energies, 3 runs (8 atoms, 147 k-points): from 9 s (bands at 3 k-points) to 25 s (bands at 70 k-points) on 4 vCPUs (AMD EPYC), summing to 44 s.", "s-dftd3, D3 dispersion energies at several volumes (8 atoms): 1 s on 4 vCPUs (AMD EPYC).", "Together these used 12 vCPU-minutes."]}}